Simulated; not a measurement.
{"formula": "Tl6MnTaS8", "space_group": "P-43m", "property": "relaxed structure and formation energy", "method": {"name": "r²SCAN+rVV10", "program": "our DFT code"}, "notes": ["A learned potential took the relaxation's first steps, and DFT finished it. No distortion of lower symmetry was looked for, except any that an order of spins or orbitals brings, so the crystal may be unstable against one.", "The values with spin–orbit coupling rest on a further run, with no atom moved and the spins started along c. All the others leave it out. In our tests on six compounds, our DFT code and VASP differed by 0.01 eV per atom on average in the coupling's effect on the formation energy.", "The hull is built from a list of measured and predicted phases of these elements, in the same method. Most of those were relaxed by a learned potential and then loosely by DFT, which in a few left the potential's cell as it was.", "In our tests the cohesive energies of 22 transition metals missed by 0.4 eV per atom on average, and a compound carries its elements' errors in proportion.", "Without spin–orbit coupling, which lowers free atoms of Tl, Pb, Bi and Po, the cohesive energy is too high.", "A label such as Tl1 counts that element's sites, in the structure's order.", "Our list of phases has no other structure of this formula, so none was compared.", "Its two gaps alone don't show whether spin–orbit coupling has inverted the bands.", "r²SCAN+rVV10 can choose the wrong magnetic order, or give one to a crystal that really has none."], "caution": "Some of these results are doubtful; see the notes after them.", "structure": {"cell": {"a": 7.565}, "sites": [["Tl", "3c", 0, 0.5, 0.5], ["Tl", "3d", 0.5, 0, 0], ["Mn", "1a", 0, 0, 0], ["Ta", "1b", 0.5, 0.5, 0.5], ["S", "4e", 0.1612, 0.1612, 0.1612], ["S", "4e", 0.6736, 0.6736, 0.6736]], "relaxed_in": "r²SCAN+rVV10", "before_relaxation": {"source": "a calculated one, made by putting other elements into a structure from the Materials Project or the Crystallography Open Database and relaxing it with the learned potential PET-OMat", "space_group": "P-43m", "cell": {"a": 7.761}, "sites": [["Tl", "3c", 0, 0.5, 0.5], ["Tl", "3d", 0.5, 0, 0], ["Mn", "1a", 0, 0, 0], ["Ta", "1b", 0.5, 0.5, 0.5], ["S", "4e", 0.1572, 0.1572, 0.1572], ["S", "4e", 0.6702, 0.6702, 0.6702]]}}, "values": {"formation_energy_eV_per_atom": -0.619, "energy_above_hull_meV_per_atom": 46, "cohesive_energy_eV_per_atom": 3.78, "band_gap_eV": 0.13, "density_g_per_cm3": 6.59, "volume_Å3_per_atom": 27.06, "magnetic_order": "ferromagnetic", "kind_of_order_is_decided_in_this_method": true, "net_moment_μB_per_formula_unit": 2.0, "formation_energy_with_spin_orbit_eV_per_atom": -0.562, "band_gap_with_spin_orbit_eV": 0.06, "dimensions_of_bonding": 3, "is_polar": false, "nearest_neighbours_Å": {"Mn–S": 2.11, "Ta–S": 2.27, "Tl–S": 3.09}, "neighbours": {"Tl1": "4 S at 3.09 Å, 4 Tl at 3.78 Å and 2 Ta at 3.78 Å", "Tl2": "4 S at 3.09 Å, 4 Tl at 3.78 Å and 2 Mn at 3.78 Å", "Mn": "4 S at 2.11 Å [MnS₄ tetrahedron]", "Ta": "4 S at 2.27 Å [TaS₄ tetrahedron]", "S1": "1 Mn at 2.11 Å and 3 Tl at 3.09 Å", "S2": "1 Ta at 2.27 Å and 3 Tl at 3.09 Å"}, "lowest_mixture_of_other_formulas": [{"formula": "Tl3TaS4", "space_group": "I-43m", "share_of_atoms": 0.5, "formation_energy_eV_per_atom": -0.79, "structure_is_from": "the Materials Project"}, {"formula": "Tl4S3", "space_group": "P2_1/c", "share_of_atoms": 0.219, "formation_energy_eV_per_atom": -0.371, "structure_is_from": "the Materials Project"}, {"formula": "MnS2", "space_group": "P-3m1", "share_of_atoms": 0.188, "formation_energy_eV_per_atom": -0.8, "structure_is_by_analogy": true}, {"formula": "Tl2S", "space_group": "P3", "share_of_atoms": 0.094, "formation_energy_eV_per_atom": -0.418, "structure_is_from": "the Materials Project"}], "energy_above_that_mixture_meV_per_atom": 46}, "notes_on_the_results": {"notes": ["Through its 4 S, Tl1 shares edges with 2 Ta, and corners with 8 Tl (Tl–S–Tl 120°). Through its 4 S, Tl2 shares edges with 2 Mn, and corners with 8 Tl (Tl–S–Tl 120°). Through its 4 S, Mn shares edges with 6 Tl. Through its 4 S, Ta shares edges with 6 Tl.", "The formation energy is relative to hcp Tl, antiferromagnetic δ-Mn (lower in r²SCAN+rVV10 than its usual form), bcc Ta and orthorhombic S₈.", "The gap depends on the magnetic order: on the k-points of the final runs in r²SCAN+rVV10, an order with opposed spins at +7.1 meV per Mn has a gap about 0.9 eV wider than the given order's.", "Whether the band gap is direct is left open, since the calculated cell is nearly 2 copies of a smaller one, whose bands it folds together.", "Calculated moments can open a gap as narrow as this crystal's in one that is really a metal, as r²SCAN's do in TaSe₂, though a real gap may also be wider."], "on_the_method": {"known_error": "On compounds with a large volume per atom in our tests, it missed measured formation enthalpies by 0.06 eV per atom and volumes by 1.7% on average. Its competing phases and elements may have used any of our builds. Put on one zero, their energies agreed within 0.13 meV per atom in nine of ten, but about one magnetic run in fifty ended in another state."}}, "run_times": {"relaxation_and_ground_state": ["The learned potential PET-OMat, first guess at the structure, which DFT may not use (16 atoms): 12 s on 4 vCPUs (AMD EPYC).", "Our DFT code, r²SCAN+rVV10 single point, 3 runs (16 atoms): from 12 s (32 k-points, light settings) to 28 s (3×3×3 k-mesh, spin-polarised) on 4 vCPUs (Intel Xeon), summing to 60 s.", "Our DFT code, r²SCAN+rVV10 single point, 8 runs (spin-polarised): from 6 s (32 atoms, 16 k-points, light settings) to 53 s (32 atoms, 64 k-points, light settings) on 16 vCPUs, summing to 2.4 min.", "Our DFT code, r²SCAN+rVV10 relaxation, 5 runs (spin-polarised): from 8 s (16 atoms, 128 k-points, 2 steps) to 58 s (32 atoms, 16 k-points, 4 steps) on 16 vCPUs, summing to 1.9 min.", "Our DFT code, r²SCAN+rVV10 relaxation (32 atoms, 16 k-points, spin-polarised, 4 steps): 4.0 min on 16 vCPUs (Intel Xeon).", "Our DFT code, r²SCAN+rVV10 relaxation (32 atoms, 4×4×4 k-mesh, spin-polarised, 2 steps): 3.2 min on 32 vCPUs (Intel Xeon).", "Our DFT code, r²SCAN+rVV10 single point (32 atoms, 4×4×4 k-mesh, spin-polarised): 82 s on 16 vCPUs (AMD EPYC).", "Our DFT code, r²SCAN+rVV10 single point with band energies, 4 runs (16 atoms, spin-polarised): from 13 s (32 k-points, bands at 9 k-points) to 28 s (128 k-points, bands at 2 k-points) on 16 vCPUs (Intel Xeon), summing to 79 s.", "Our DFT code, r²SCAN+rVV10+SOC single point with band energies, 2 runs (16 atoms, 32 k-points): 16 s (bands at 9 k-points) and 45 s (with a search for the band edges over many further k-points) on 16 vCPUs.", "Together these used 5.0 vCPU-hours."]}}